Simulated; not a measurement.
{"formula": "TbBiBr6", "space_group": "C2", "property": "refractive index and optical absorption", "method": {"name": "r²SCAN+rVV10 by independent particles, moved to HSE06's gap, without excitons, local fields, phonons or spin–orbit coupling", "program": "our DFT code", "known_error": "We have no test with 4f electrons held in the core, and in our tests on 54 other crystals with direct gaps over 1.2 eV, it missed the refractive index measured below the gap by 3% on average."}, "notes": ["Local fields would lower the index and the absorption most for light polarised perpendicular to its layers. In our tests on four layered semiconductors, that index less the one within the layers was 0.2 to 0.6 too high, so a large birefringence may be half the real one, and a small one many times too small or of the wrong sign. If p, d or f levels of Bi form a band edge, spin–orbit coupling mixes them, which can shrink the spread between polarisations. The 4f electrons of Tb are held in the core, so every transition from or to them is missing, and the real crystal can absorb light below these onsets.", "The onsets share the error of HSE06's gap. In our tests on 56 compounds of Tl, Pb or Bi, HSE06 without spin–orbit coupling missed the measured gap by 0.5 eV on average, and was usually too wide.", "Coordinates of k are in the reciprocal axes of the conventional cell.", "The remaining notes are on the crystal's structure and ground state.", "Tb is calculated as trivalent, with its 4f electrons held in the core, so their moment and levels are left out. Its PAW file is pslibrary's, regenerated with an added f projector that was set by agreement with VASP.", "Without spin–orbit coupling, the gap in r²SCAN+rVV10 of a compound of Pb, Bi or Po can be far wider than the real one, as it is in PbTe and Bi₂Te₃.", "With spin–orbit coupling a gap in r²SCAN+rVV10 is usually too narrow, so it needn't be nearer the real one than the gap without.", "The ground state's values with spin–orbit coupling are our DFT code's without it, plus the changes that VASP finds in r²SCAN, since our DFT code can't add it with our PAW files that hold 4f electrons in the core."], "caution": "Some of these results are doubtful; see the notes after them.", "values": {"refractive_index_at_long_wavelengths": 2.07, "electronic_permittivity": 4.3, "refractive_index_at_589_nm": 2.16, "refractive_index_at_589_nm_by_polarisation": {"perpendicular to the ab plane": 2.12, "along a": 2.18, "along b": 2.19}, "birefringence_at_long_wavelengths": 0.052, "birefringence_at_589_nm": 0.062, "abbe_number": 16, "onset_of_direct_absorption_at_1_per_μm_eV": 4.44, "onset_above_band_gap_eV": 0.05, "onset_of_direct_absorption_at_10_per_μm_eV": 4.53, "direct_absorption_at_589_nm_per_μm": 0, "efficiency_of_an_ideal_solar_cell_0.5_μm_thick_by_direct_absorption_percent": 0.0}, "structure": {"cell": {"a": 7.132, "b": 12.337, "c": 6.779, "beta": 110.38}, "sites": [["Tb", "2a", 0, 0, 0], ["Bi", "2a", 0, 0.6673, 0], ["Br", "4c", 0.2413, 0.0032, 0.7493], ["Br", "4c", 0.2375, 0.8369, 0.2573], ["Br", "4c", 0.2499, 0.6603, 0.748]], "relaxed_in": "r²SCAN+rVV10", "starting_structure": "a calculated one from the Open Quantum Materials Database"}, "ground_state": {"method": "r²SCAN+rVV10", "program": "our DFT code", "energy_above_hull_meV_per_atom": 7, "magnetic_order_without_4f_moments": "none"}, "notes_on_the_results": {"notes": ["Every transition is moved up by 0.48 eV, which makes the least direct gap 4.44 eV, as in HSE06. The band gap in HSE06 is 4.39 eV, and without phonons nothing is absorbed between the two.", "The transition across r²SCAN+rVV10's least direct gap, at a point near k = (0.22, 0, 0.24), is allowed: its Kane energy 2|p|²/m is 1.42 eV, as a mean over polarisations.", "Some polarisation reaches 1 per μm at 4.44 eV, and at 4.54 eV all of them do, a spread of 0.10 eV. The first polarisation lies at 45° from c and the last along b, 90° apart.", "Up to 11 eV, the mean ε₂, smoothed by 0.1 eV, has peaks of 9.0 at 4.9 eV, 8.5 at 5.9 eV and 4.1 at 8.3 eV.", "Spin–orbit coupling, which is left out, narrows the least direct gap by an estimated 1.04 eV, and may move the onsets by as much.", "The remaining notes are on the crystal's structure and ground state.", "The ground state's band edges weren't searched for again with spin–orbit coupling, so its gap with that may be too wide."]}, "run_times": {"this_property": ["Our DFT code, HSE06 single point with band energies (8 atoms, 3×3×3 k-mesh, bands at 8 k-points): 74 s on 16 vCPUs (Intel Xeon).", "Our DFT code, r²SCAN+rVV10 single point with independent-particle optics (8 atoms, 4×4×4 k-mesh, 88 bands, k·p interpolation between the k-points): 42 s on 4 vCPUs (Intel Xeon).", "Our DFT code, r²SCAN+rVV10 single point with independent-particle optics (8 atoms, 4×4×4 k-mesh, 1 k-point for the optics, 28 empty bands): 57 s on 4 vCPUs (Intel Xeon).", "Together these used 26 vCPU-minutes."]}}